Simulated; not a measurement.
{"fragment": "HF", "formula": "HF", "face": "Ru(0001)", "about": "Part of a network of reactions for the thermal atomic layer deposition of Ru on itself. The slab was cut from the crystal at rev-vdW-DF2's lattice (a = 2.711, c = 4.276 Å), and is 6.4 Å thick, with its lowest 50% of atoms held. In rev-vdW-DF2's tests of this slab with Cl, CO and an adatom, a finer k-mesh than the energies' moved an energy of adsorption by up to 0.01 eV (0.5%), a wider cell (where the site was the same) by 0.01 eV (0.6%), and more held layers by 0.07 eV (3.3%), where the percentages are of those energies' mean size.", "method": "Plane-wave PAW DFT. rev-vdW-DF2 made the structures and vibrations, from starts that learned potentials proposed, and r²SCAN+rVV10, optB88-vdW and RPBE are single points on those structures. optB88-vdW is close kin to rev-vdW-DF2, so their agreement shows little, and RPBE has no dispersion, so it binds large fragments too weakly. A star marks what is adsorbed. Each fragment is alone in its cell on a clean face, where a film that grows is crowded and rough. Energies are electronic, with no zero-point energy unless they say so. The slab is Ru64, with its lowest 32 atoms held, in a cell of 1.02 nm² by 22.5 Å, with a dipole correction. Its k-mesh is 2×2 shifted for structures and 3×3 shifted for energies, which are extrapolated from a Gaussian smearing of 0.2 eV. Each energy had a search for lower electronic states. rev-vdW-DF2's also tested for a magnet, and the other methods have spin only where it found one. Free molecules and solids were relaxed in rev-vdW-DF2 too, in cells and meshes of their own, and each method has one cutoff for them and the slab. Atoms count as bonded within 1.22 times the sum of their covalent radii plus 0.1 Å, and hollows of different stacking aren't told apart. Wavenumbers are with the slab held still, so by the reduced mass the stretch of a bond to one of its atoms is too low, by up to about half where that atom is much the lighter.", "search": "The learned potential PET-MAD relaxed 32 starts, which were made by docking it at random sites. It then tried 16 changes to the lowest. Another learned potential relaxed 48 more starts. DFT relaxed 3 of the proposed structures.", "known_errors": ["Against 9 binding energies of H, O and small molecules on Ru, Rh and Ir, derived from measurements, the mean absolute error was 0.33 eV (29% of the mean size) in rev-vdW-DF2, 0.49 (43%) in r²SCAN+rVV10, 0.33 (29%) in optB88-vdW and 0.29 (25%) in RPBE. In rev-vdW-DF2, all of them were too strong. RPBE's error is mostly that of NH₃ and two alkanes, which it binds too weakly or not at all. In rev-vdW-DF2, 7 differences between them of over 0.2 eV (0.61 on average) were 25% off, and 100% had the right sign. So rev-vdW-DF2 missed our pass mark (0.2 eV and 25%, with differences under 50% off and 85% right in sign). Trends between faces are barely tested. No measured case had a halogen, a precursor or a large ligand, or was on Mo or a compound.", "A random 75 early fragments were searched again, about three times as hard and from another seed. In rev-vdW-DF2 that found a state over 0.1 eV lower (3% of a mean formation energy) in 6 of them, by at most 0.8 eV. The larger ones among them had had about 50 to 65 starts on PET-MAD, where later ones have 112."], "adsorption_energy_eV": {"reaction": "HF(g) → HF*", "rev-vdW-DF2": -0.22, "r²SCAN+rVV10": -0.33, "optB88-vdW": -0.23, "RPBE": 0.04, "range": "0.37 eV, 180% of their mean size (0.11 eV without RPBE)", "signs": "differ, but only by RPBE's"}, "desorption": {"about": "Whole, by detailed balance with an ideal gas, assuming that every collision sticks with no barrier, on 15 sites a nm². It may react sooner. The adsorbate's atoms vibrate harmonically on a rigid slab, with imaginary modes and those under 50 cm⁻¹ raised to that, which understates the entropy of what is loosely bound.", "°C": [200, 300, 400], "rev-vdW-DF2_zero_point_change_on_adsorbing_eV": 0.02, "free_energy_of_adsorption_at_10_Pa_eV": {"rev-vdW-DF2": [0.72, 0.9, 1.09], "r²SCAN+rVV10": [0.61, 0.79, 0.98], "optB88-vdW": [0.7, 0.89, 1.08]}, "log10_rate_constant_per_s": {"rev-vdW-DF2": [11.9, 12.2, 12.3], "r²SCAN+rVV10": [10.7, 11.2, 11.5], "optB88-vdW": [11.7, 12.0, 12.2], "range": [1.2, 1.0, 0.8]}, "unbound_at_this_structure_or_too_weakly_bound_for_a_rate_in": ["RPBE"]}, "in_rev-vdW-DF2": {"bonded": "no bond to the slab", "bonds_to_the_slab_Å": "none, and the nearest contact is 2.54 Å", "own_bonds_Å": {"F1–H2": 0.95}, "bader_charge_e": -0.06, "bader_charges_e": {"F1": -0.72, "H2": 0.66}, "work_function_eV": {"clean": 5.3, "with_it": 5.32}, "largest_move_of_a_slab_atom_Å": 0.02, "wavenumbers_cm-1": "64 67 108 184 401 3477", "poses_and_their_eV_above_it_on_the_structures_mesh": [["no bond to the slab", 0.0], ["no bond to the slab", 0.03]], "structure_Å": "F1 0.00 0.00 2.54; H2 0.02 -0.92 2.29"}, "run_times": ["a search for a fragment's poses with the learned potential PET-MAD (66 atoms): 107 s on 16 vCPUs (AMD EPYC).", "relaxations with a learned potential, and not DFT (66 atoms): 4 s on one shared H100.", "rev-vdW-DF2 relaxation of a slab, 4 runs (64 to 66 atoms): 29 to 142 s each on 16 vCPUs (AMD EPYC).", "rev-vdW-DF2 single point on a slab, with a search for lower electronic states, 3 runs (64 to 66 atoms): 16 to 347 s each on 16 vCPUs (AMD EPYC).", "r²SCAN+rVV10 single point on a slab, with a search for lower electronic states, 2 runs (64 to 66 atoms): 130 to 155 s each on 16 vCPUs (AMD EPYC).", "optB88-vdW single point on a slab, with a search for lower electronic states, 2 runs (64 to 66 atoms): 32 to 59 s each on 16 vCPUs (AMD EPYC).", "RPBE single point on a slab, with a search for lower electronic states, 2 runs (64 to 66 atoms): 24 to 35 s each on 16 vCPUs (AMD EPYC).", "rev-vdW-DF2 force constants of an adsorbate by finite differences in the DFT code (66 atoms): 149 s on 16 vCPUs (AMD EPYC)."]}